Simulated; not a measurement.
{"formula": "Sc3Sb2Te", "space_group": "P6_3/mmc", "property": "phonon-limited electrical resistivity", "method": {"name": "Harmonic phonons and their coupling to the electrons by linear response in r²SCAN, without spin–orbit coupling, and then the Boltzmann equation, whose result our own script scales to the converged plasma energy", "program": "our DFT code", "known_error": "In our tests it gave 0.35 to 1.6 times the measured resistivities of 37 compounds, and typically 0.85 times."}, "notes": ["The mesh of phonons stands for a supercell 13 Å wide. The electrons' smearing of 0.4 eV, with which the phonons were calculated, can hide a weak charge-density wave. For the sums over the Fermi surface, the phonons and their coupling were interpolated onto a much denser mesh.", "The resistivity that is given without an axis is the inverse of the conductivity's mean over directions, the mean free path is a mean too, and the plasma energy a root mean square.", "In our tests on 20 superconductors, λ in r²SCAN was typically 1.5 times the value inferred from experiment."], "caution": "Some of these results are doubtful; see the notes after them.", "values": {"resistivity_300K_microohm_cm": 28, "resistivity_by_axis_300K_microohm_cm": {"a": 20, "c": 140}, "resistivity_rise_300K_percent_per_K": 0.37, "resistivity_77K_microohm_cm": 3.9, "resistivity_of_8nm_wire_along_best_of_three_axes_300K_microohm_cm": 39, "current_weighted_mean_free_path_300K_nm": 11, "drude_lifetime_300K_fs": 23, "electronic_thermal_conductivity_by_wiedemann_franz_300K_W_per_m_K": 26, "plasma_energy_eV": 2.7, "plasma_energy_by_axis_eV": {"a": 3.3, "c": 1.1}, "root_mean_square_fermi_speed_1e6_m_per_s": 0.46, "states_of_both_spins_at_fermi_level_per_eV_per_atom": 0.35, "electron_phonon_coupling_lambda": 0.15, "transport_electron_phonon_coupling": 0.18, "phonon_energy_below_which_half_of_the_transport_coupling_lies_meV": 23, "phonon_energy_below_which_half_of_the_resistivity_at_77K_lies_meV": 14}, "structure": {"cell": {"a": 4.152, "c": 20.275}, "sites": [["Sc", "2a", 0, 0, 0], ["Sc", "4f", "1/3", "2/3", 0.16], ["Sb", "4f", "1/3", "2/3", 0.5824], ["Te", "2b", 0, 0, 0.25]], "relaxed_in": "r²SCAN+rVV10", "starting_structure": "a guess, made by putting other elements into another crystal's structure, and relaxing or resizing it with learned potentials"}, "ground_state": {"method": "r²SCAN+rVV10", "program": "our DFT code", "energy_above_hull_meV_per_atom": 0, "magnetic_order": "none"}, "notes_on_the_results": {"notes": ["The values aren't for the structure given, but for the one to which it relaxes again in r²SCAN without dispersion forces, where its volume is 1.2% larger.", "In μΩ cm, the resistivity is 1207 times the transport coupling, λ_tr, over the square of the plasma energy in eV, times 0.95 for how fully 300 K excites the phonons, and times 1.01 for the rest: the current favours the states that scatter least, and the bands change within kT of the Fermi level. The rise with temperature and the value at 77 K are by Ziman's formula, which at 77 K lay 10 to 80% above the full Boltzmann equation in our tests.", "The wire is a square one along a, the best of three directions at right angles, whose walls scatter every electron diffusely. Wires in other directions may differ: in our two tests on cubic metals, they gave up to 7% more in NiAl, and about twice as much in ReO₃.", "The mean free path isn't scaled to the converged plasma energy, and its convergence with the mesh for the Fermi surface wasn't checked. With an eighth of the points on the mesh for the Fermi surface, the resistivity comes out 2% lower, and changes by up to 3% along single directions, and the wire's differs by 1%. The full mesh's density of states is within 3% of the converged one. The phonons' own mesh wasn't refined. The phonons were calculated directly at none of the wavevectors that would double the primitive cell, so an instability there could be missed.", "The remaining notes are on the crystal's structure and ground state.", "An estimate puts this formula's other structure higher. It rests on a stored DFT result in VASP's r²SCAN, shifted by a fit to the scale of our DFT code's r²SCAN+rVV10. Only the shift depends on a structure that a learned potential relaxed."]}, "run_times": {"this_property": ["Our DFT code, r²SCAN single point, 2 runs (12 atoms): 9 s (72 k-points) and 19 s (432 k-points) on 4 vCPUs (Intel Xeon).", "Our DFT code, r²SCAN relaxation (12 atoms, 162 k-points, 5 steps): 16 s on 16 vCPUs (Intel Xeon).", "Our DFT code, r²SCAN DFPT electron–phonon coupling with its ground state, Boltzmann resistivity and Eliashberg equations (12 atoms, 243 k-points, 9-point q-mesh, 4,608-point fine k- and q-mesh): 53 min on 60 vCPUs (Intel Xeon).", "Together these used 53 vCPU-hours."]}}